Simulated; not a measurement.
{"formula": "Mn5Pd6Ge", "space_group": "C2/m", "property": "Bader charges", "method": {"name": "r²SCAN, with Bader's analysis of the density", "program": "our DFT code", "known_error": "In our tests on over 100 crystals, our DFT code's and VASP's mean charges of an element differed by 0.01 e in the median, and by about 0.3 e at most, in perchlorates, where our DFT code's match a calculation with all the electrons."}, "notes": ["Sites are numbered by element in the order of the structure's list, and are given only where an element's atoms differ by 0.05 e or more.", "A Bader charge is not an oxidation state: in a salt it's usually smaller, and in an alloy it also counts how the atoms share the space.", "Our own script averages the atoms' charges, and gives any maximum of the density on a bond between two like atoms of a non-metal or metalloid to those atoms.", "Electrons between the atoms, as in an electride, count as an atom's unless the density has a maximum there.", "The remaining notes are on the crystal's structure and ground state.", "r²SCAN can give a metal moments that are too large, or that the real one lacks, and can choose the wrong order.", "r²SCAN's large moments on Mn made several metals' volumes over 5% too large in our tests."], "structure": {"cell": {"a": 13.548, "b": 5.738, "c": 4.596, "beta": 96.75}, "sites": [["Mn", "2a", 0, 0, 0], ["Mn", "4i", 0.1676, 0, 0.6595], ["Mn", "4i", 0.3278, 0, 0.336], ["Pd", "4h", 0, 0.2546, 0.5], ["Pd", "8j", 0.1638, 0.2526, 0.1577], ["Ge", "2b", 0, 0.5, 0]], "relaxed_in": "r²SCAN", "starting_structure": "a calculated one from the Alexandria database"}, "values": {"mean_charges_e": {"Mn": 0.81, "Pd": -0.69, "Ge": 0.13}, "charges_of_unlike_sites_e": {"Mn1": 0.85, "Mn2": 0.78, "Mn3": 0.8, "Pd1": -0.63, "Pd2": -0.72}, "mean_basin_volumes_Å3": {"Mn": 11.4, "Pd": 17.6, "Ge": 14.7}}, "ground_state": {"method": "r²SCAN", "program": "our DFT code", "energy_above_hull_meV_per_atom": 37, "magnetic_order": "ferrimagnetic"}, "run_times": {"this_property": ["Our DFT code, r²SCAN single point with Bader charges (12 atoms, 576 k-points, spin-polarised): 78 s on 16 vCPUs (Intel Xeon)."]}}